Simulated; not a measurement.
{"formula": "ZnFeO(PO4)", "space_group": "Cc", "property": "band gap and magnetic moments under pressure", "method": {"name": "r²SCAN+U (U = 2.5 eV on Fe), from cells of slightly less and more volume with the shape and atoms relaxed, at 0 K", "program": "dft", "known_error": "In our tests of r²SCAN on nine mostly stiff crystals without moments, the gap's dE/d ln V was on average 1.0 eV from the measured one and its dE/dP 7 meV per GPa, though a soft crystal's error per GPa can be many times that, and those tests say nothing of a magnet's slopes."}, "notes": ["The remaining notes are on the crystal's structure and ground state.", "In our tests on oxides, the gap in r²SCAN with a U missed measured ones by 0.5 eV on average, and was about as often too wide as too narrow.", "r²SCAN+U can choose the wrong magnetic order, or give one to a crystal that really has none."], "caution": "Some of these results are doubtful; see the notes after them.", "structure": {"cell": {"a": 7.364, "b": 8.032, "c": 7.07, "beta": 117.69}, "sites": [["Zn", "4a", 0, 0.188, 0], ["Fe", "4a", 0.002, 0.495, 0.2713], ["P", "4a", 0.0026, 0.1402, 0.5211], ["O", "4a", 0.0026, 0.4178, 0.0199], ["O", "4a", 0.0228, 0.2494, 0.355], ["O", "4a", 0.1828, 0.0135, 0.6231], ["O", "4a", 0.3208, 0.4847, 0.9152], ["O", "4a", 0.4831, 0.2532, 0.1912]], "relaxed_in": "r²SCAN+U (U = 2.5 eV on Fe)", "starting_structure": "a calculated one from the Alexandria database"}, "values": {"gap_slope_with_pressure_meV_per_GPa": null, "gap_slope_with_log_volume_eV": null, "least_direct_gap_slope_with_log_volume_eV": null, "log_moment_slope_with_log_volume": 0.09, "hydrostatic_bulk_modulus_GPa": 120}, "ground_state": {"method": "r²SCAN+U", "program": "dft", "energy_above_hull_meV_per_atom": 38, "band_gap_eV": 2.51, "magnetic_order": "antiferromagnetic"}, "notes_on_the_results": {"notes": ["With 2% less and more volume (steps of 0.02 in ln V), and the shape and atoms relaxed, in the same magnetic order, the pressure changes by +2.50 and −2.30 GPa, which is a bulk modulus of 120 GPa. Each 1% of volume changes a by 0.54%, b by 0.07% and c by 0.46%, and the angles too.", "The r²SCAN+U gap changes by −32 meV when squeezed and by +22 meV when stretched. Those make no single slope. The squeezed side alone gives a dE/d ln V of 1.59 eV and the stretched side 1.08, and neither counts as a result.", "The least direct gap changes by −29 meV when squeezed and by +19 meV when stretched. Those make no single slope. The squeezed side alone gives a dE/d ln V of 1.45 eV and the stretched side 0.95, and neither counts as a result.", "The integral of the spin density's size, which is 0.58 μB per atom, changes by −0.19% when squeezed and by +0.18% when stretched, so d ln m/d ln V is 0.09.", "Its elastic constants didn't settle whether the structure is mechanically stable, and these results are for it with its symmetry kept."]}, "run_times": {"this_property": ["r²SCAN+U relaxation in a fixed cell, 9 runs (32 atoms, 120 k-points, spin-polarised): from 36 s (1 step) to 2.3 min (4 steps) on 16 vCPUs, summing to 12 min.", "r²SCAN+U single point with band energies, 3 runs (32 atoms, 120 k-points, bands at 37 k-points, spin-polarised): 33 s to 2.3 min each on 16 vCPUs, summing to 3.9 min.", "Together these used 4.2 vCPU-hours."]}}